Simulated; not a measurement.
{"formula": "Hf5MoRu4", "space_group": "P4/mmm", "property": "optical response and colour of a metal", "method": {"name": "r²SCAN", "program": "dft", "known_error": "In our tests on 21 metals, its reflectance near 633 nm missed the measured one by 4 percentage points in the median, but by 19 to 28 in copper, TiN and AuAl₂, and in an earlier test by 38 in VN."}, "notes": ["The spectrum is that of independent particles, without local fields or spin–orbit coupling. The free electrons' damping isn't calculated, but taken as 0.1 eV. The transitions between bands are smeared by 0.1 eV, and their lifetimes, which would smooth peaks and dips, are left out.", "A reflectance is a flat surface's at normal incidence, and the colour is that of its mirror reflection in daylight. They and ε are means over polarisations. The film is free-standing and has that mean ε, and the sunlight is AM1.5G. The sphere is far smaller than the wavelength, and a value for a range is a mean over photon energy.", "The lowest plasmon is taken as the first energy at which ε₁ rises through zero with an ε₂ under 2, or under 5 if that zero is sharp. The strongest peak of energy loss can lie far higher. Over 8 eV ε₁ often grazes zero, so the plasmon can be many eV wide, and another zero could have counted. Its energy hasn't been tested against measurement."], "values": {"unscreened_plasma_energy_of_free_electrons_eV": 4.54, "least_unscreened_plasma_energy_over_polarisations_eV": 3.39, "polarisation_of_plasmon_and_onset": "across c", "lowest_plasmon_eV": 13.03, "interband_onset_eV": null, "reflectance_percent": {"450 nm": 48, "550 nm": 51, "633 nm": 56, "650 nm": 56}, "permittivity_at_633_nm": {"ε1": 3.8, "ε2": 26}, "interband_ε2": {"0.5 eV": 45, "0.75 eV": 28, "1 eV": 18, "1.25 eV": 20, "1.5 eV": 25, "2 eV": 25, "3 eV": 17, "5 eV": 13}, "colour_CIELAB": {"L*": 77, "a*": 2, "b*": 4, "C*": 5}, "sunlight_absorbed_by_an_opaque_piece_percent": 45, "daylight_through_a_10_nm_film_percent": 21, "width_of_hyperbolic_range_eV": 0.0, "absorption_of_a_small_sphere_in_water_um2_per_um3": {"400 to 700 nm": 12, "700 to 1350 nm": 5.0}, "mean_interband_ε2_from_800_to_2500_nm": 26}, "structure": {"cell": {"a": 3.236, "c": 16.343}, "sites": [["Hf", "1a", 0, 0, 0], ["Hf", "2g", 0, 0, 0.1986], ["Hf", "2g", 0, 0, 0.3968], ["Mo", "1d", 0.5, 0.5, 0.5], ["Ru", "2h", 0.5, 0.5, 0.0983], ["Ru", "2h", 0.5, 0.5, 0.2948]], "relaxed_in": "r²SCAN", "starting_structure": "a calculated one from the Alexandria database"}, "ground_state": {"method": "r²SCAN", "program": "dft", "energy_above_hull_meV_per_atom": 28, "magnetic_order": "none"}, "notes_on_the_results": {"notes": ["The free electrons' plasma energy is 4.54 eV (5.0 across c and 3.4 along c). The plasmon is given for light polarised across c, where the crystal conducts best. That polarisation's ε₁ first rises through zero at 1.11 eV, but with an ε₂ of 23 that is too damped to count as a plasmon. The lowest zero that is sharp, or has little loss, is the plasmon at 13.03 eV.", "Up to 8 eV, the mean ε₂ of the transitions between bands has a local peak of 27 at 1.8 eV. For light polarised across c, the ε₂ of the transitions between bands is already over 1 at 0.3 eV, the lowest energy that is looked at, so no onset is given. A clear window, in which it stays under 1 just above the plasmon, is looked for only where the plasmon lies under 5 eV.", "The absorption of a small sphere of it in water has no strong, clear peak between 0.5 and 5 eV, but rises to 40 μm² per μm³ by 5 eV. The sphere's plasmon needs ε₁ near −3.5 and a small ε₂.", "From 4.23 eV to 4.41 eV, ε₁ is negative for one polarisation and positive for another, and that is the widest of several such stretches. But to count as hyperbolic it has to be larger in size than ε₂ in both, and no such range is 0.05 eV wide. Within that stretch it comes nearest at 4.34 eV, where ε is −0.75 + 18i across c and 0.81 + 19i along c."]}, "run_times": {"this_property": ["r²SCAN single point with independent-particle optics (10 atoms, 507 k-points, 206 bands, k·p interpolation between the k-points): 4.6 min on 4 vCPUs (Intel Xeon)."]}}